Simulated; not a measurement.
{"formula": "Mg4PdCu2", "space_group": "R-3m", "property": "orbital make-up of the electronic states", "method": {"name": "r²SCAN, with Löwdin's projections of the states", "program": "our DFT code", "known_error": "In our tests on 61 crystals, our DFT code and VASP agreed within 0.05 eV on a centre and 1 point on a share nine times in ten, but another choice of orbitals often changes a share by 10 to 60% of itself, and typically moves a centre by 0.1 eV, or by 0.3 for an early metal's d and 0.7 for a metal's p."}, "notes": ["Our DFT code projects the states on free atoms' orbitals, made orthogonal by Löwdin's method, and our own script averages over energy, so counts and shares are approximate.", "A shell's centre is the mean energy of the middle 80% of its filled states, over all its element's atoms, and its marks are the means around their 10% and 90% points. Its count includes its share of the bonds, so a formally empty shell has one too.", "Energies are from the Fermi level, and states are counted down to −12 eV. A shell may have gaps between its marks, so its centre is a mean and needn't be a level. Weight in a distant band can pull a mark far out, and the centre too.", "Densities of states are of both spins, and are converged to about 5%, except beside narrow peaks and in dips. Those at the Fermi level are averaged over about 0.1 eV, so beside a steep edge they take in its tail."], "caution": "Some of these results are doubtful; see the notes after them.", "structure": {"cell": {"a": 4.423, "c": 21.338}, "sites": [["Mg", "6c", 0, 0, 0.1283], ["Mg", "6c", 0, 0, 0.3796], ["Pd", "3a", 0, 0, 0], ["Cu", "6c", 0, 0, 0.2559]], "relaxed_in": "r²SCAN", "starting_structure": "a calculated one from the Alexandria database"}, "values": {"filled_shells": {"Pd 4d": {"electrons_per_atom": 9.7, "centre_eV": -3.32, "lower_mark_eV": -4.4, "upper_mark_eV": -2.2}, "Cu 3d": {"electrons_per_atom": 9.9, "centre_eV": -3.1, "lower_mark_eV": -3.8, "upper_mark_eV": -2.6}}, "states_at_the_fermi_level_per_eV_per_atom": 0.37, "mean_states_per_eV_per_atom_in_ranges_from_the_fermi_level": {"−1.5 to 0 eV": 0.35, "−0.3 to 0 eV": 0.36, "0 to 0.3 eV": 0.33, "0 to 1.5 eV": 0.29}, "shares_at_the_fermi_level_percent": {"Pd 4d": 4, "Cu 3d": 4, "the rest": 92}, "states_at_the_fermi_level_per_eV_per_atom_of_its_element": {"Pd 4d": 0.12, "Cu 3d": 0.047}}, "ground_state": {"method": "r²SCAN", "program": "our DFT code", "energy_above_hull_meV_per_atom": 75, "magnetic_order": "none"}, "notes_on_the_results": {"notes": ["Within 1.5 eV of the Fermi level the density of states, per eV and atom and averaged over about 0.1 eV, is highest (0.37) at −0.05 eV. Within 1.5 eV of the Fermi level it is lowest (0.23) at +0.75 eV.", "The rest of the states lies in shells that aren't named, such as most elements' outer s, or in no orbital, as between the atoms. At the Fermi level it is so large that the named shells are a poor description. Most metals' empty p shells aren't projected on, so their neighbours' counts and shares take in part of that weight."]}, "run_times": {"this_property": ["Our DFT code, r²SCAN single point with density of states (7 atoms, 10×10×10 k-mesh, 17×17×17 k-mesh for the density of states): 19 s on 16 vCPUs (AMD EPYC)."]}}